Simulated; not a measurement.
{"formula": "CsTlBe2F8", "space_group": "C2/m", "property": "band gap", "method": {"name": "HSE06, without phonons or spin–orbit coupling, but for the values that name the coupling", "program": "dft"}, "notes": ["HSE06's band edges were sought on its k-mesh, at points where the ground state's bands lie at or near their edges, and where its own levels pointed to a narrower gap. So a place that symmetry doesn't fix is usually taken from those bands, and is only rough.", "The change that spin–orbit coupling makes to the gap is from HSE06 made self-consistent with it.", "Coordinates of k are in the reciprocal axes of the conventional cell."], "values": {"band_gap_eV": 5.36, "gap_type": "indirect", "valence_top_at": "near k = (0, 0.6, 0)", "conduction_bottom_at": "Γ", "least_direct_gap_eV": 5.44, "least_direct_gap_at": "Γ", "band_gap_with_spin_orbit_eV": 5.36, "least_direct_gap_with_spin_orbit_eV": 5.42}, "structure": {"cell": {"a": 8.258, "b": 5.466, "c": 8.759, "beta": 96.75}, "sites": [["Cs", "2a", 0, 0, 0], ["Tl", "2c", 0, 0, 0.5], ["Be", "4i", 0.3869, 0, 0.6994], ["F", "4i", 0.2629, 0, 0.5481], ["F", "4i", 0.3187, 0, 0.8482], ["F", "8j", 0.0026, 0.2671, 0.3167]], "relaxed_in": "r²SCAN", "starting_structure": "a calculated one from the Alexandria database"}, "ground_state": {"method": "r²SCAN", "program": "dft", "energy_above_hull_meV_per_atom": 29, "band_gap_eV": 3.92, "band_gap_with_spin_orbit_eV": 3.93, "magnetic_order": "none"}, "notes_on_the_results": {"on_the_method": {"known_error": "In our tests on ten ionic halides to which it gave 4 to 6 eV, HSE06 was 1.1 to 2.6 eV narrower than the measured band gap."}}, "run_times": {"this_property": ["HSE06 single point with band energies, 2 runs (12 atoms): 5 s (18 k-points, bands at 1 k-point) and 6 s (30 k-points, bands at 5 k-points) on 16 vCPUs (AMD EPYC).", "HSE06+SOC single point with band energies (12 atoms, 18 k-points, bands at 1 k-point): 26 s on 16 vCPUs (AMD EPYC).", "Together these used 9.9 vCPU-minutes."]}}